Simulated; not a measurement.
{"material": "rutile TiO₂ with 2 Zn for Ti and 4 Ta for Ti in 12 formula units, in the lowest arrangement found, stress-free", "wanted": "its permittivity, soft modes and gap, as a capacitor's dielectric", "series": ["rutile TiO₂ with 2 M for Ti and 4 Ta for Ti in 12 formula units, in the lowest arrangement found, stress-free: M changes", "rutile TiO₂ with 2 Zn for Ti and 4 M for Ti in 12 formula units, in the lowest arrangement found, stress-free: M changes", "rutile TiO₂ with 2 Zn for Ti in 12 formula units, made neutral, in the lowest arrangement found, stress-free: what makes it neutral changes", "rutile TiO₂ with n times 1 Zn for Ti and 2 Ta for Ti, in the lowest arrangement found, stress-free: the share changes"], "method": "Plane-wave PAW DFT in VASP 6.6.1 (a patched build, r10), at 0 K and without spin, in a neutral periodic cell, Ti₆Zn₂Ta₄O₂₄. It has a cutoff of 600 eV, mostly the GW potentials, a correction for Pulay stress, and 8 k-points, moved a quarter of a step off Γ. The learned potential PET-MAD relaxed all 606 distinct arrangements of the added and missing atoms. It then searched for distortions from 222 shaken starts, and PBEsol relaxed its lowest 6 minima and went on from the lowest. The arrangements had two searches, of which the second and longer favoured symmetric ones, and replaced the first only if PBEsol put it 3 meV per formula unit lower. As the cell repeats, its added Ta and Zn atoms form an endless network of sites under 4.7 Å apart. Each functional relaxed the atoms and the lattice itself, and went on downhill wherever a vibration at Γ was unstable, alone or with a strain, whose stiffness was taken from the learned potential. So only distortions with this cell's period were tried. PBEsol then relaxed the cell again from each minimum of a later search that had been lower, though by under 3 meV per formula unit. Its lowest may have another arrangement of the atoms, and the other functionals went on from that one. Force constants are by central differences: along all 105 directions in PBEsol, and along the soft and polar ones (18 in r²SCAN+rVV10 and 20 in the LDA) in the others, with PBEsol's between the rest. Optical permittivities and Born charges are by perturbation theory, which VASP doesn't have for meta-GGAs. So each permittivity that is labelled r²SCAN+rVV10 has that functional's structure and forces, but PBEsol's optical part and Born charges on that structure. For fields of 1 MV/cm, the atoms are relaxed at fixed strain under the field's forces on their zero-field Born charges, with the symmetry that the field leaves. Gaps are on a finer mesh through Γ. A hybrid's is for the r²SCAN+rVV10 structure, as PBEsol's gap there plus the hybrid's change from it on a coarse mesh. The dielectric-dependent hybrid is PBE0 with its share of exact exchange set to 1 over PBEsol's mean optical permittivity there. In r²SCAN+rVV10 the force on an atom of Zn has a numerical ripple as it crosses the real-space grid. That was measured by sliding the whole crystal rigidly, at one k-point, and taken off the force constants, though some of it remains in the structure and in the values in a field. ", "definitions": "Permittivities are relative and at fixed strain, for one domain with classical ions at 0 K, and have no part from moving walls, hopping defects or carriers. a, b and c are the conventional axes of the ideal rutile structure, as this cell deforms them. Where it shears them, values along a, b and c are along the three perpendicular directions that lie nearest to them. A mean is a third of the trace. A numerical range is for every force constant being 0.1 eV/Å² stiffer or softer, and a permittivity is given as over a value where a direction that carries a dipole is too flat to resolve. The permittivity between two fields is the change in electric displacement over the change in field, each applied to the relaxed cell. An axis's soft mode is the lowest transverse vibration that gives at least a tenth of the ions' permittivity along it, or else the one that gives most. Where several give about a tenth, a slight change in the forces can change which that is. A negative frequency is an imaginary one. A polar distortion is one that allows a polarisation which the ions on their ideal sites wouldn't, and may be only a dopant's off-centring. Shifts are from the nearest ideal sites, less the anions' mean shift. Their polarisation has no part from the electrons, and includes that of the atoms that move around a dopant or vacancy, which isn't ferroelectricity. Space groups hold within 0.012 Å, and coordinations are Hoppe's effective ones. A cell's framework is the bonds of the cations on Ti's sites, up to 1.3 times each one's mean length. The cell counts as its phase while it keeps most of the ideal framework's bonds, gains few others, and keeps roughly its shape, so it may be tilted, distorted, or rebuilt around a dopant.", "known_errors": ["Against measurements, where the first method is judged by marks that were set beforehand. In these checks alone, a cell with any polar distortion counts as having a 1/ε of 0, since none of the measured crystals is ferroelectric.", "1/ε of rutile, anatase, SnO₂ and GeO₂ at room temperature, in r²SCAN+rVV10, PBEsol and the LDA: 7 values are off by a mean 27%, 31% and 21%, or with signs −23%, −31% and −19% (mark 20%). That misses.", "1/ε of rutile, titanates and BaZrO₃ under 50 K, in r²SCAN+rVV10, PBEsol and the LDA: 6 values are off by a mean 32%, 49% and 31%, or with signs −27%, −49% and −2.7% (mark 20%). That misses.", "1/ε between undoped oxides or their axes, in r²SCAN+rVV10, PBEsol and the LDA: 20 changes are off by 23%, 24% and 26% of their mean size (mark 50%); the sign is right in 20, 20 and 20 of 20 (mark 80%). That passes. Scored again afterwards, with each polar cell's own permittivity: 20 changes are off by 24%, 26% and 26% of their mean size; the sign is right in 20, 19 and 20 of 20.", "1/ε with doping or alloying, in rutile, perovskites and MgO, where Al in rutile has only a sign, in r²SCAN+rVV10, PBEsol and the LDA: 7 changes are off by 132%, 122% and 136% of their mean size (mark 50%); the sign is right in 8, 5 and 7 of 10 (mark 80%). That misses. Scored again afterwards, with each polar cell's own permittivity: 7 changes are off by 62%, 72% and 63% of their mean size; the sign is right in 8, 6 and 7 of 10.", "SrTiO₃'s permittivity between ±1 MV/cm at room temperature, from a fit that is probably extrapolated, and which of two directions in rutile a field lowers more, in r²SCAN+rVV10, PBEsol and the LDA: 1 value is off by 39%, 54% and 17%, or with signs 39%, 54% and 17% (mark 30%); the sign is right in 1, 1 and 1 of 1 (mark 100%). That misses.", "Undoped oxides' soft modes at room temperature, in r²SCAN+rVV10, PBEsol and the LDA: 11 values are off by a mean 17%, 27% and 15%, or with signs −14%, −27% and −9% (mark 15%). That misses.", "Undoped oxides' lattice constants at room temperature, in r²SCAN+rVV10, PBEsol and the LDA: 12 values are off by a mean 0.2%, 0.3% and 1.2%, or with signs −0.2%, −0.3% and −1.2% (mark 0.5%). That passes.", "Undoped oxides' optical permittivity, which for the first method is PBEsol's on its structure, in r²SCAN+rVV10, PBEsol and the LDA: 7 values are off by a mean 15%, 16% and 15%, or with signs 15%, 16% and 15% (mark 10%). That misses.", "Undoped oxides' gaps, mostly optical ones, in HSE06, the dielectric-dependent hybrid, r²SCAN+rVV10, PBEsol and the LDA: 18 values are off by a mean 8%, 6%, 29%, 42% and 40%, or with signs −2.6%, 3.0%, −29%, −42% and −40% (mark 10%); 11 changes are off by 38%, 20%, 38%, 48% and 43% of their mean size (mark 50%); the sign is right in 10, 11, 10, 9 and 10 of 11 (mark 80%). That passes.", "Undoped rutile TiO₂ is much too soft here. Its permittivity in r²SCAN+rVV10 is about 270 along a and 440 along c, against a measured 90 and 167 at room temperature, and 115 and 251 at 4 K (Samara and Peercy). So it probably turns polar too readily with strain or dopants. In PBEsol even the stress-free crystal distorts, by its vibration at (½, ½, ¼), which the real one doesn't.", "A ferroelectric cell's permittivity is that of one frozen domain. So a dopant or strain that makes it more polar can lower it here, and yet raise it at room temperature, by bringing the Curie point nearer. No such permittivity has a check against measurements.", "A finer k-mesh moved a soft mode's force constant by up to 0.1 eV/Å² in rutile, anatase and SrTiO₃, which is about 3% of a permittivity of 100, and 30% of one of 1,000. Equivalent axes can differ by as much. Four cases were repeated whole on finer meshes, which moved their gaps by under 1%.", "In the first 63 repeats in Quantum ESPRESSO, with other potentials, PBEsol's 1/ε differed by a median 3%. Soft crystals differed more: KTaO₃'s permittivity was about 330 here and 2,500 there, and BaO's 109 and 75.", "A doped cell is one arrangement, and not an average over them. So the arrangement, and the cell's shape, can decide the sign of a change, and of a trend with the share.", "The learned potential slightly favours polar forms. Of the first 135 cells that were searched again from another seed, two ended lower, by 1 and 4 meV per formula unit. "], "static_permittivity_along_a_b_c": {"r²SCAN+rVV10": [133, 133, 85.7], "PBEsol": [189, 189, 108], "LDA": [108, 108, 76.3]}, "mean_static_permittivity": {"r²SCAN+rVV10": 117, "PBEsol": 162, "LDA": 97.6}, "principal_static_permittivities": {"r²SCAN+rVV10": [85.7, 133, 133], "PBEsol": [108, 184, 195], "LDA": [76.3, 93.7, 123]}, "optical_permittivity_along_a_b_c": {"PBEsol on the r²SCAN+rVV10 structure": [6.45, 6.45, 6.93], "PBEsol": [6.44, 6.44, 6.92], "LDA": [6.5, 6.5, 6.96]}, "along b (the most polarisable axis in PBEsol)": {"static_permittivity's_numerical_range": {"r²SCAN+rVV10": [126, 142], "PBEsol": [173, 209], "LDA": [104, 113]}, "permittivity_between_fields_of_±1_MV_per_cm": {"r²SCAN+rVV10": 116, "PBEsol": 143, "LDA": 101}, "polarisation_gained_in_each_field_uC_per_cm2": {"r²SCAN+rVV10": [10.2, 10.2], "PBEsol": [12.53, 12.53], "LDA": [8.85, 8.85]}, "energy_stored_in_each_field_J_per_cm3": {"r²SCAN+rVV10": [4.76, 4.76], "PBEsol": [5.51, 5.51], "LDA": [4.24, 4.24]}}, "soft_mode_along_a_b_c_per_cm": {"r²SCAN+rVV10": [65, 65, 116], "PBEsol": [55, 55, 105], "LDA": [76, 76, 121]}, "its_share_of_the_ions'_permittivity": {"r²SCAN+rVV10": [0.32, 0.32, 0.43], "PBEsol": [0.35, 0.35, 0.52], "LDA": [0.21, 0.21, 0.32]}, "the_cell's_lowest_and_highest_optical_vibration_per_cm": {"PBEsol": [31, 855]}, "gap_eV": {"r²SCAN+rVV10": 2.59, "PBEsol": 2.2, "LDA": 2.2, "HSE06": 3.81, "dielectric-dependent hybrid": 3.61}, "dielectric-dependent_hybrid's_share_of_exact_exchange": 0.151, "space_group": {"r²SCAN+rVV10": "Cmmm", "PBEsol": "Cmmm", "LDA": "Cmmm"}, "a_b_c_A": {"r²SCAN+rVV10": [4.648, 4.648, 3.019], "PBEsol": [4.659, 4.659, 3.008], "LDA": [4.621, 4.621, 2.986]}, "angles_deg": {"r²SCAN+rVV10": [90.0, 90.0, 90.3], "PBEsol": [90.0, 90.0, 90.4], "LDA": [90.0, 90.0, 90.5]}, "volume_per_formula_unit_A3": {"r²SCAN+rVV10": 32.61, "PBEsol": 32.65, "LDA": 31.88}, "mean_polar_shift_of_Ti_along_a_b_c_A": {"r²SCAN+rVV10": [0.0, 0.0, 0.0], "PBEsol": [0.0, 0.0, 0.0], "LDA": [0.0, 0.0, 0.0]}, "what_explains_them_in_r²SCAN+rVV10": {"by_element": {"Ti": {"mean_bond_A": 1.952, "shortest_bond_A": 1.885, "coordination": 5.8, "largest_shift_A": 0.09, "mean_PBEsol_born_charge_along_a_b_c_e": [5.86, 5.86, 7.2]}, "Ta": {"mean_bond_A": 1.975, "shortest_bond_A": 1.91, "coordination": 5.8, "largest_shift_A": 0.07, "mean_PBEsol_born_charge_along_a_b_c_e": [7.85, 7.85, 7.27]}, "Zn": {"mean_bond_A": 2.085, "shortest_bond_A": 2.042, "coordination": 6.0, "largest_shift_A": 0.0, "mean_PBEsol_born_charge_along_a_b_c_e": [2.49, 2.49, 2.87]}, "O": {"largest_shift_A": 0.13, "mean_PBEsol_born_charge_along_a_b_c_e": [-2.98, -2.98, -3.25]}}, "framework's_bonds": {"ideal": 72, "lost": 0, "new": 0}, "valence_edge": {"over_the_mean_potential_at_the_oxygen_cores_eV": 122.68, "elements'_shares": {"O": 0.99}}, "conduction_edge": {"over_the_mean_potential_at_the_oxygen_cores_eV": 125.27, "elements'_shares": {"Ti": 0.76, "Ta": 0.19, "O": 0.05}}}, "changes": {"from": "rutile TiO₂, stress-free", "1000 over the mean static permittivity": {"r²SCAN+rVV10": 5.4, "PBEsol": 4.1, "LDA": 6.1, "methods_agree_on_the_sign": "yes"}, "the permittivity between fields of ±1 MV/cm along the most polarisable axis": {"r²SCAN+rVV10": -188.0, "PBEsol": -272.0, "LDA": -171.0, "methods_agree_on_the_sign": "yes"}, "the gap, in eV": {"r²SCAN+rVV10": 0.38, "PBEsol": 0.33, "LDA": 0.36, "HSE06": 0.41, "dielectric-dependent hybrid": 0.61, "methods_agree_on_the_sign": "yes"}}, "r²SCAN+rVV10_structure": {"cell_A": [[4.635, 4.635, 0.0], [4.661, -4.661, 0.0], [0.0, 0.0, -9.057]], "fractional_positions": {"Ti": "0.0000 0.5000 0.8333; 0.0000 0.5000 0.4905; 0.0000 0.5000 0.1762; 0.5000 0.0000 0.8333; 0.5000 0.0000 0.4905; 0.5000 0.0000 0.1762", "Ta": "0.0000 0.0000 0.6586; 0.0000 0.0000 0.0081; 0.5000 0.5000 0.6586; 0.5000 0.5000 0.0081", "Zn": "0.0000 0.0000 0.3333; 0.5000 0.5000 0.3333", "O": "0.0000 0.1972 0.8333; 0.0000 0.8028 0.8333; 0.1960 0.5000 0.6716; 0.0000 0.2072 0.5111; 0.0000 0.7928 0.5111; 0.1885 0.5000 0.3333; 0.0000 0.2072 0.1555; 0.0000 0.7928 0.1555; 0.1960 0.5000 0.9950; 0.5000 0.3028 0.8333; 0.3040 0.0000 0.6716; 0.6960 0.0000 0.6716; 0.5000 0.2928 0.5111; 0.3115 0.0000 0.3333; 0.6885 0.0000 0.3333; 0.5000 0.2928 0.1555; 0.3040 0.0000 0.9950; 0.6960 0.0000 0.9950; 0.5000 0.6972 0.8333; 0.5000 0.7072 0.5111; 0.5000 0.7072 0.1555; 0.8040 0.5000 0.6716; 0.8115 0.5000 0.3333; 0.8040 0.5000 0.9950"}}, "run_times": ["a search with the learned potential PET-MAD, 3 runs (36 atoms): 220 to 315 s each on 16 vCPUs (AMD EPYC).", "a search with the learned potential PET-MAD, 3 runs (36 atoms): 309 to 460 s each on 32 vCPUs (AMD EPYC, Intel Xeon).", "PBEsol relaxation in VASP, 23 runs (36 atoms): 194 to 925 s each on 32 vCPUs (AMD EPYC, Intel Xeon).", "PBEsol forces on displaced atoms in VASP, 16 runs (36 atoms): 1,218 to 2,476 s each on 32 vCPUs (AMD EPYC).", "r²SCAN+rVV10 relaxation in VASP, 5 runs (36 atoms): 515 to 2,191 s each on 32 vCPUs (AMD EPYC, Intel Xeon).", "PBEsol permittivity and Born charges by perturbation theory in VASP, 5 runs (36 atoms): 1,081 to 3,151 s each on 32 vCPUs (AMD EPYC).", "r²SCAN+rVV10 forces on displaced atoms in VASP, 14 runs (36 atoms): 616 to 1,784 s each on 32 vCPUs (AMD EPYC, Intel Xeon).", "r²SCAN+rVV10 forces on a crystal that slides across the grid in VASP, 4 runs (36 atoms): 731 to 1,430 s each on 16 vCPUs (Intel Xeon).", "r²SCAN+rVV10 relaxation under constant forces in VASP, 3 runs (36 atoms): 732 to 1,292 s each on 32 vCPUs (AMD EPYC, Intel Xeon).", "PBEsol relaxation under constant forces in VASP, 2 runs (36 atoms): 376 to 525 s each on 32 vCPUs (AMD EPYC).", "LDA relaxation in VASP, 4 runs (36 atoms): 354 to 716 s each on 32 vCPUs (AMD EPYC, Intel Xeon).", "LDA forces on displaced atoms in VASP, 9 runs (36 atoms): 166 to 1,307 s each on 32 vCPUs (AMD EPYC, Intel Xeon).", "LDA permittivity and Born charges by perturbation theory in VASP, 2 runs (36 atoms): 1,270 to 1,463 s each on 32 vCPUs (Intel Xeon).", "LDA relaxation under constant forces in VASP, 2 runs (36 atoms): 175 to 307 s each on 32 vCPUs (AMD EPYC, Intel Xeon).", "r²SCAN+rVV10 levels on a fine mesh in VASP (36 atoms): 810 s on 32 vCPUs (AMD EPYC).", "PBEsol levels on a fine mesh in VASP, 4 runs (36 atoms): 318 to 594 s each on 32 vCPUs (AMD EPYC, Intel Xeon).", "LDA levels on a fine mesh in VASP (36 atoms): 317 s on 32 vCPUs (Intel Xeon).", "HSE06 single point in VASP, 3 runs (36 atoms): 1,511 to 8,181 s each on 32 vCPUs (AMD EPYC).", "dielectric-dependent hybrid single point in VASP (36 atoms): 2,966 s on 32 vCPUs (Intel Xeon)."]}